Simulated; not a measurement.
{"formula": "Zr2NiSi", "space_group": "Amm2", "property": "magnetic moments under pressure", "method": {"name": "r²SCAN, from cells of slightly less and more volume with the shape and atoms relaxed, at 0 K", "program": "dft", "known_error": "In our tests of r²SCAN on three strongly magnetic metals, the net moment's fall with pressure was within 12% of the measured one in two of them, but three times too small in YFe₂, and in 29 crystals whose d ln m/d ln V was 1 or more, another meta-GGA found no magnetic order in half, and typically differed by a factor of two in the rest."}, "caution": "The crystal's structure or ground state is in some doubt; see the notes after the results.", "structure": {"cell": {"a": 3.759, "b": 3.72, "c": 9.984}, "sites": [["Zr", "2a", 0, 0, 0], ["Zr", "2b", 0.5, 0, 0.2902], ["Ni", "2a", 0, 0, 0.7185], ["Si", "2b", 0.5, 0, 0.5743]], "relaxed_in": "r²SCAN", "starting_structure": "a calculated one from the Alexandria database"}, "values": {"log_moment_slope_with_log_volume": 2.99, "hydrostatic_bulk_modulus_GPa": 142}, "ground_state": {"method": "r²SCAN", "program": "dft", "energy_above_hull_meV_per_atom": 57, "magnetic_order": "ferromagnetic", "kind_of_order_is_decided_in_this_method": false}, "notes_on_the_results": {"notes": ["With 2% less and more volume (steps of 0.02 in ln V), and the shape and atoms relaxed, in the same magnetic order, the pressure changes by +2.96 and −2.74 GPa, which is a bulk modulus of 142 GPa. Each 1% of volume changes a by 0.27%, b by 0.42% and c by 0.31%.", "The integral of the spin density's size, which is 0.20 μB per atom, changes by −6.42% when squeezed and by +5.54% when stretched, so d ln m/d ln V is 2.99. The net moment changes by −0.047 and +0.040 μB per formula unit.", "The remaining notes are on the crystal's structure and ground state.", "Another structure of this formula, one from Alexandria in space group P2_1/m, lies 10 meV per atom below the crystal.", "The magnetic order is undecided, since the lowest states are too close to rank with confidence. DFT often gives a metal weak moments that the real one lacks, so this one's may not be real."]}, "run_times": {"this_property": ["r²SCAN relaxation in a fixed cell, 6 runs (4 atoms, 3,240 k-points, spin-polarised): from 26 s to 1.7 min (both of those: 3 steps) on 16 vCPUs, summing to 6.2 min."]}}